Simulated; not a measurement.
{"material": "RhGe on 4H-SiC(0001)", "family": "contacts to silicon carbide", "design": {"semiconductor": "4H-SiC", "face": "(0001)", "contact": "RhGe"}, "name": "RhGe on 4H-SiC(0001)", "semiconductor": "4H-SiC", "semiconductor_face": "(0001)", "contact": "RhGe", "contact_structure": "MnP type", "contact_space_group": "Pnma", "spin": "none, so any magnetic order is left out", "terminating_element": null, "segregated_element": null, "method": "Periodic cells of alternating semiconductor and contact, each with two interfaces and its own orientation of the contact, which takes the strain. The learned potential PET-MAD chose each cell's endings and arrangement. Our DFT code then relaxed all but the semiconductor's middle in r²SCAN (PAW, 480 eV). A barrier joins r²SCAN's Fermi level to the bulk's HSE06 band edges through the electrostatic potential in that middle, with spin–orbit coupling in the valence edge. It is the named face's, and the interface energy is the mean of that face's and the opposite one's. The interface energy is against the bulk semiconductor and the strained contact, whose strain energy is the learned potential's, at the chemical potentials given, which are in the middle of any range that is left free, and against the pure element for any added atoms. That with no reservoir has each cell at the potentials that favour it least, of those that the two crystals allow. A relaxation has settled once its forces are under 0.12 eV/Å and the next step promises under 0.03 eV, or once they are under 0.35 eV/Å and two steps have gained under 0.03 eV.", "check_against_measurements": {"summary": "This method failed its comparison with measurements on such contacts. Against 8 published barriers of cleanly laid or reacted contacts on bare 6H-SiC, it was 0.39 eV off (root mean square), and 0.18 eV too high on average. Seven more, on oxygen-covered 3C-SiC, were 0.71 eV too low. Over all 15, the difference between two contacts was 0.51 eV off, which is worse than the 0.41 eV of predicting none, and had the right sign in only 12 of 23 pairs that differ by 0.2 eV or more. Most compounds, and interface energies, are unchecked. The calculated gaps are 0.11 to 0.14 eV under the measured ones in Hara's thesis (Kyoto University). So these values are this method's, and aren't known to be a real contact's.", "properties": {}}, "notes": ["on this polar face the barrier is rough, as the potential's slope in the semiconductor's middle is followed in a straight line to the face", "every interface is clean and at 0 K; the search lets the outer 3 to 4 Å of each crystal mix, which for a reactive metal can take up most or all of the contact, as that may be only 11 Å thick", "the search is short and can miss the lowest arrangement, and the barriers have no image lowering or band bending", "the k-mesh is shifted to leave out the zone's centre, so states at a band's very edge aren't sampled; a negative barrier means that the Fermi level lies in the band, and its size is rough", "VASP supplied the band edges' small steps from the k-mesh to the true extrema, and the spin–orbit shift", "the search could add or remove outer atoms, so the element that meets the contact needn't be the one that usually ends this face"], "caution": "Some of these results are doubtful; see the notes after them.", "electron_barrier_eV": 1.65, "hole_barrier_eV": 1.49, "hse06_band_gap_eV": 3.14, "interface_energy_J_per_m2": 1.4, "interface_energy_with_no_reservoir_J_per_m2": 2.29, "values_are": "means over the cells", "cells_without_a_result": 0, "barrier_standard_error_eV": 0.19, "barrier_standard_error_is": "from the 0.27 eV by which such a contact's cells usually scatter", "chemical_potentials_against_the_elements_eV": {"Si": -0.36, "C": -0.36, "Rh": -0.56, "Ge": -0.56}, "cells": [{"contact_face": "(100)", "contact_strains_percent": [6.9, -4.3], "area_angstrom2": 65.5, "formula": "C64Ge30Rh38Si73", "electron_barrier_eV": 1.54, "hole_barrier_eV": 1.59, "interface_energy_J_per_m2": 1.48, "rough_electron_barrier_at_the_opposite_face_eV": 1.2, "k_mesh": [4, 4, 1], "largest_force_eV_per_angstrom": 0.096, "relaxation_settled": true, "thickest_mixed_layer_angstrom": 1.6, "contact_atoms": 68, "contact_atoms_over_3.6_angstrom_from_the_semiconductors": 42, "structure_from_the_learned_potential": {"lattice_angstrom": [[6.152, 0.0, 0.0], [0.0, 10.655, 0.0], [-1.046, 3.992, 38.026]], "species": ["Rh", "Rh", "Rh", "Rh", "Rh", "Rh", "Ge", "Ge", "Ge", "Ge", "Ge", "Ge", "Rh", "Rh", "Rh", "Rh", "Rh", "Rh", "Rh", "Si", "Si", "Si", "Si", "Si", "Si", "Si", "Si", "C", "C", "C", "C", "C", "C", "C", "C", "Si", "Si", "Si", "Si", "Si", "Si", "Si", "Si", "C", "C", "C", "C", "C", "C", "C", "C", "Si", "Si", "Si", "Si", "Si", "Si", "Si", "Si", "C", "C", "C", "C", "C", "C", "C", "C", "Si", "Si", "Si", "Si", "Si", "Si", "Si", "Si", "C", "C", "C", "C", "C", "C", "C", "C", "Si", "Si", "Si", "Si", "Si", "Si", "Si", "Si", "C", "C", "C", "C", "C", "C", "C", "C", "Si", "Si", "Si", "Si", "Si", "Si", "Si", "Si", "C", "C", "C", "C", "C", "C", "C", "C", "Si", "Si", "Si", "Si", "Si", "Si", "Si", "Si", "C", "C", "C", "C", "C", "C", "C", "C", "Si", "Si", "Si", "Si", "Si", "Si", "Si", "Si", "C", "C", "C", "C", "C", "C", "C", "C", "Si", "Si", "Si", "Si", "Si", "Si", "Si", "Si", "Rh", "Rh", "Rh", "Rh", "Rh", "Rh", "Rh", "Ge", "Ge", "Si", "Ge", "Ge", "Ge", "Ge", "Rh", "Rh", "Rh", "Rh", "Rh", "Rh", "Ge", "Ge", "Ge", "Ge", "Ge", "Ge", "Rh", "Rh", "Rh", "Rh", "Rh", "Rh", "Ge", "Ge", "Ge", "Ge", "Ge", "Ge", "Rh", "Rh", "Rh", "Rh", "Rh", "Rh", "Ge", "Ge", "Ge", "Ge", "Ge", "Ge"], "cartesian_positions_angstrom": [[5.366, 5.007, -14.214], [5.383, 8.467, -14.173], [2.886, 6.693, -14.166], [5.458, 1.303, -14.125], [2.942, 10.1, -14.118], [2.94, 3.276, -14.004], [0.538, 3.232, -13.259], [0.539, 6.714, -13.144], [0.681, 10.208, -13.136], [3.504, 1.36, -12.717], [3.724, 5.108, -12.425], [3.707, 8.292, -12.378], [0.004, 8.577, -11.341], [2.122, 6.62, -11.302], [0.008, 4.861, -11.295], [2.649, 10.257, -11.257], [1.533, 2.404, -11.169], [5.373, 0.529, -11.14], [4.149, 3.106, -10.984], [1.924, 4.461, -9.95], [-0.007, 6.847, -9.821], [4.428, 9.378, -9.796], [0.998, 9.935, -9.756], [3.137, 1.429, -9.768], [5.969, 2.16, -9.719], [4.538, 4.901, -9.598], [3.511, 7.115, -9.576], [1.626, 4.436, -7.98], [1.423, 9.784, -7.91], [0.032, 7.054, -7.894], [3.076, 1.705, -7.903], [4.573, 9.729, -7.894], [6.12, 1.843, -7.877], [4.655, 4.483, -7.788], [3.093, 7.122, -7.762], [3.114, 3.527, -7.278], [1.575, 6.191, -7.258], [1.499, 0.901, -7.264], [3.015, 8.902, -7.248], [4.617, 0.858, -7.26], [6.104, 8.837, -7.25], [0.053, 3.604, -7.248], [4.638, 6.237, -7.155], [3.047, 8.899, -5.353], [-0.017, 8.865, -5.358], [4.619, 0.882, -5.366], [3.088, 3.537, -5.373], [1.528, 0.89, -5.37], [0.026, 3.563, -5.354], [4.624, 6.225, -5.298], [1.544, 6.201, -5.355], [4.6, 9.764, -4.725], [1.518, 9.771, -4.723], [0.0, 1.781, -4.728], [4.624, 4.436, -4.722], [3.076, 1.769, -4.731], [1.556, 4.435, -4.719], [0.012, 7.097, -4.708], [3.07, 7.112, -4.72], [4.614, 9.767, -2.836], [1.538, 9.767, -2.836], [0.0, 1.776, -2.836], [4.614, 4.44, -2.836], [3.076, 1.776, -2.836], [1.538, 4.44, -2.836], [0.0, 7.103, -2.836], [3.076, 7.103, -2.836], [0.0, 0.0, -2.205], [3.076, 0.0, -2.205], [1.538, 2.664, -2.205], [0.0, 5.327, -2.205], [4.614, 2.664, -2.205], [3.076, 5.327, -2.205], [1.538, 7.991, -2.205], [4.614, 7.991, -2.205], [0.0, 0.0, -0.312], [3.076, 0.0, -0.312], [1.538, 2.664, -0.312], [0.0, 5.327, -0.312], [4.614, 2.664, -0.312], [3.076, 5.327, -0.312], [1.538, 7.991, -0.312], [4.614, 7.991, -0.312], [4.614, 9.767, 0.312], [1.538, 9.767, 0.312], [0.0, 1.776, 0.312], [4.614, 4.44, 0.312], [3.076, 1.776, 0.312], [1.538, 4.44, 0.312], [0.0, 7.103, 0.312], [3.076, 7.103, 0.312], [4.614, 9.767, 2.199], [1.538, 9.767, 2.199], [0.0, 1.776, 2.199], [4.614, 4.44, 2.199], [3.076, 1.776, 2.199], [1.538, 4.44, 2.199], [0.0, 7.103, 2.199], [3.076, 7.103, 2.199], [3.076, 8.879, 2.83], [0.0, 8.879, 2.83], [4.614, 0.888, 2.83], [3.076, 3.552, 2.83], [1.538, 0.888, 2.83], [0.0, 3.552, 2.83], [4.614, 6.215, 2.83], [1.538, 6.215, 2.83], [3.076, 8.882, 4.726], [0.001, 8.876, 4.726], [4.618, 0.885, 4.725], [3.076, 3.555, 4.725], [1.54, 0.891, 4.724], [-0.002, 3.552, 4.726], [4.611, 6.217, 4.727], [1.536, 6.218, 4.728], [4.618, 9.763, 5.353], [1.535, 9.77, 5.348], [0.002, 1.775, 5.352], [4.613, 4.442, 5.35], [3.081, 1.777, 5.343], [1.535, 4.441, 5.348], [-0.004, 7.1, 5.355], [3.074, 7.108, 5.351], [3.089, 1.778, 7.226], [1.531, 9.776, 7.233], [1.534, 4.44, 7.239], [4.61, 4.446, 7.242], [0.006, 1.779, 7.243], [3.067, 7.113, 7.242], [4.622, 9.758, 7.243], [6.144, 7.093, 7.253], [3.083, 10.654, 7.85], [1.555, 2.661, 7.855], [1.524, 8.005, 7.859], [3.068, 5.337, 7.862], [-0.004, 5.314, 7.88], [4.621, 2.67, 7.871], [4.607, 7.986, 7.89], [6.148, 10.66, 7.891], [3.091, 10.648, 9.714], [1.59, 2.654, 9.751], [1.5, 8.027, 9.754], [3.051, 5.353, 9.752], [4.634, 2.678, 9.773], [6.136, 5.288, 9.795], [6.139, 0.019, 9.805], [4.595, 7.966, 9.812], [0.005, 7.082, 10.374], [1.559, 9.811, 10.419], [0.034, 1.804, 10.414], [3.114, 1.738, 10.423], [1.588, 4.398, 10.443], [4.536, 4.436, 10.456], [3.008, 7.122, 10.436], [4.592, 9.768, 10.458], [0.134, 5.349, 12.129], [1.056, 2.506, 12.482], [4.004, 1.751, 12.617], [3.423, 4.582, 12.691], [2.224, 7.353, 12.677], [1.803, 10.298, 12.701], [4.514, 9.37, 12.779], [4.558, 6.849, 13.159], [5.893, 0.577, 13.559], [0.402, 8.661, 13.672], [5.358, 3.513, 13.74], [1.569, 5.474, 14.138], [2.558, 1.656, 14.462], [2.862, 9.048, 14.553], [5.098, 5.517, 15.22], [1.233, 3.459, 15.395], [1.307, 7.421, 15.523], [5.007, 8.852, 15.569], [4.903, 1.762, 15.497], [1.22, 10.588, 15.548], [3.645, -0.003, 16.663], [3.592, 3.69, 16.39], [3.599, 7.059, 16.504], [0.514, 8.904, 17.405], [0.513, 1.804, 17.234], [0.539, 5.384, 17.094], [4.328, 8.828, 18.309], [4.342, 1.903, 18.24], [4.371, 5.329, 18.18], [1.859, 0.058, 18.328], [1.867, 3.635, 18.221], [1.877, 7.054, 18.317], [5.62, 0.048, 19.334], [5.728, 3.61, 19.334], [5.708, 7.078, 19.373], [2.582, 8.882, 20.025], [2.601, 1.846, 19.978], [2.667, 5.335, 19.981], [4.918, 8.88, 21.047], [4.925, 1.838, 21.025], [4.959, 5.351, 21.078], [1.254, 0.045, 21.058], [1.286, 3.608, 21.088], [1.289, 7.085, 21.154], [3.576, 0.057, 22.08], [3.603, 3.576, 22.127], [3.601, 7.116, 22.179], [0.51, 8.933, 22.741], [0.489, 1.777, 22.736], [0.598, 5.336, 22.822]]}, "structure_relaxed_in_r2scan": {"lattice_angstrom": [[6.152, 0.0, 0.0], [0.0, 10.655, 0.0], [-0.969, 3.917, 37.992]], "species": ["Rh", "Rh", "Rh", "Rh", "Rh", "Rh", "Ge", "Ge", "Ge", "Ge", "Ge", "Ge", "Rh", "Rh", "Rh", "Rh", "Rh", "Rh", "Rh", "Si", "Si", "Si", "Si", "Si", "Si", "Si", "Si", "C", "C", "C", "C", "C", "C", "C", "C", "Si", "Si", "Si", "Si", "Si", "Si", "Si", "Si", "C", "C", "C", "C", "C", "C", "C", "C", "Si", "Si", "Si", "Si", "Si", "Si", "Si", "Si", "C", "C", "C", "C", "C", "C", "C", "C", "Si", "Si", "Si", "Si", "Si", "Si", "Si", "Si", "C", "C", "C", "C", "C", "C", "C", "C", "Si", "Si", "Si", "Si", "Si", "Si", "Si", "Si", "C", "C", "C", "C", "C", "C", "C", "C", "Si", "Si", "Si", "Si", "Si", "Si", "Si", "Si", "C", "C", "C", "C", "C", "C", "C", "C", "Si", "Si", "Si", "Si", "Si", "Si", "Si", "Si", "C", "C", "C", "C", "C", "C", "C", "C", "Si", "Si", "Si", "Si", "Si", "Si", "Si", "Si", "C", "C", "C", "C", "C", "C", "C", "C", "Si", "Si", "Si", "Si", "Si", "Si", "Si", "Si", "Rh", "Rh", "Rh", "Rh", "Rh", "Rh", "Rh", "Ge", "Ge", "Si", "Ge", "Ge", "Ge", "Ge", "Rh", "Rh", "Rh", "Rh", "Rh", "Rh", "Ge", "Ge", "Ge", "Ge", "Ge", "Ge", "Rh", "Rh", "Rh", "Rh", "Rh", "Rh", "Ge", "Ge", "Ge", "Ge", "Ge", "Ge", "Rh", "Rh", "Rh", "Rh", "Rh", "Rh", "Ge", "Ge", "Ge", "Ge", "Ge", "Ge"], "cartesian_positions_angstrom": [[5.386, 5.022, -14.216], [5.415, 8.51, -14.216], [2.939, 6.74, -14.241], [5.48, 1.352, -14.134], [2.999, 10.139, -14.116], [2.972, 3.361, -14.006], [0.585, 3.265, -13.334], [0.627, 6.763, -13.312], [0.733, 10.198, -13.232], [3.509, 1.414, -12.752], [3.692, 5.148, -12.415], [3.729, 8.346, -12.446], [-0.081, 8.431, -11.347], [2.189, 6.79, -11.398], [-0.062, 5.316, -11.303], [2.786, 10.329, -11.214], [1.687, 2.863, -11.17], [5.723, 0.458, -11.236], [4.594, 3.006, -11.169], [1.776, 4.761, -9.848], [-0.291, 6.948, -9.662], [4.55, 9.633, -9.846], [1.144, 9.751, -9.811], [3.158, 1.644, -9.859], [6.221, 2.06, -9.746], [4.51, 4.712, -9.617], [3.445, 6.846, -9.576], [1.578, 4.492, -7.914], [1.451, 9.755, -7.927], [0.003, 7.08, -7.815], [3.102, 1.755, -7.952], [4.589, 9.748, -7.933], [6.178, 1.832, -7.892], [4.648, 4.454, -7.78], [3.093, 7.104, -7.764], [3.093, 3.548, -7.274], [1.551, 6.22, -7.204], [1.543, 0.889, -7.299], [3.037, 8.893, -7.277], [4.634, 0.886, -7.302], [6.11, 8.863, -7.236], [0.046, 3.592, -7.24], [4.624, 6.217, -7.131], [3.059, 8.896, -5.366], [-0.013, 8.88, -5.345], [4.627, 0.887, -5.387], [3.08, 3.54, -5.365], [1.545, 0.886, -5.386], [0.024, 3.555, -5.346], [4.618, 6.215, -5.28], [1.542, 6.214, -5.321], [4.604, 9.773, -4.732], [1.53, 9.774, -4.73], [0.011, 1.777, -4.738], [4.623, 4.429, -4.72], [3.084, 1.769, -4.74], [1.552, 4.437, -4.716], [0.007, 7.107, -4.705], [3.073, 7.118, -4.714], [4.614, 9.767, -2.836], [1.538, 9.767, -2.836], [0.0, 1.776, -2.836], [4.614, 4.44, -2.836], [3.076, 1.776, -2.836], [1.538, 4.44, -2.836], [0.0, 7.103, -2.836], [3.076, 7.103, -2.836], [0.0, 0.0, -2.205], [3.076, 0.0, -2.205], [1.538, 2.664, -2.205], [0.0, 5.327, -2.205], [4.614, 2.664, -2.205], [3.076, 5.327, -2.205], [1.538, 7.991, -2.205], [4.614, 7.991, -2.205], [0.0, 0.0, -0.312], [3.076, 0.0, -0.312], [1.538, 2.664, -0.312], [0.0, 5.327, -0.312], [4.614, 2.664, -0.312], [3.076, 5.327, -0.312], [1.538, 7.991, -0.312], [4.614, 7.991, -0.312], [4.614, 9.767, 0.312], [1.538, 9.767, 0.312], [0.0, 1.776, 0.312], [4.614, 4.44, 0.312], [3.076, 1.776, 0.312], [1.538, 4.44, 0.312], [0.0, 7.103, 0.312], [3.076, 7.103, 0.312], [4.614, 9.767, 2.199], [1.538, 9.767, 2.199], [0.0, 1.776, 2.199], [4.614, 4.44, 2.199], [3.076, 1.776, 2.199], [1.538, 4.44, 2.199], [0.0, 7.103, 2.199], [3.076, 7.103, 2.199], [3.076, 8.879, 2.83], [0.0, 8.879, 2.83], [4.614, 0.888, 2.83], [3.076, 3.552, 2.83], [1.538, 0.888, 2.83], [0.0, 3.552, 2.83], [4.614, 6.215, 2.83], [1.538, 6.215, 2.83], [3.075, 8.88, 4.72], [0.002, 8.872, 4.719], [4.616, 0.885, 4.727], [3.075, 3.553, 4.727], [1.538, 0.89, 4.719], [-0.002, 3.549, 4.725], [4.611, 6.215, 4.722], [1.536, 6.211, 4.728], [4.619, 9.759, 5.349], [1.534, 9.77, 5.343], [0.003, 1.775, 5.356], [4.615, 4.444, 5.351], [3.076, 1.778, 5.349], [1.533, 4.436, 5.356], [-0.004, 7.098, 5.353], [3.073, 7.107, 5.348], [3.079, 1.785, 7.234], [1.529, 9.774, 7.22], [1.53, 4.434, 7.259], [4.614, 4.452, 7.241], [0.004, 1.782, 7.246], [3.063, 7.11, 7.234], [4.62, 9.752, 7.229], [6.145, 7.09, 7.248], [3.082, 10.652, 7.836], [1.544, 2.655, 7.89], [1.523, 8.007, 7.86], [3.069, 5.339, 7.864], [-0.004, 5.321, 7.896], [4.618, 2.677, 7.867], [4.605, 7.981, 7.885], [6.144, 10.658, 7.88], [3.096, 10.649, 9.682], [1.58, 2.648, 9.821], [1.504, 8.033, 9.748], [3.058, 5.36, 9.742], [4.629, 2.696, 9.749], [6.139, 5.298, 9.827], [6.14, 0.011, 9.776], [4.597, 7.965, 9.796], [0.008, 7.105, 10.374], [1.572, 9.817, 10.406], [-0.019, 1.775, 10.41], [3.143, 1.717, 10.424], [1.604, 4.421, 10.444], [4.528, 4.44, 10.453], [3.014, 7.126, 10.432], [4.589, 9.77, 10.432], [0.119, 5.381, 12.129], [1.307, 2.553, 12.278], [4.114, 1.701, 12.565], [3.496, 4.487, 12.705], [2.282, 7.325, 12.666], [1.848, 10.282, 12.669], [4.625, 9.362, 12.728], [4.58, 6.854, 13.186], [5.979, 0.541, 13.573], [0.503, 8.679, 13.696], [5.507, 3.408, 13.605], [1.71, 5.475, 14.14], [2.698, 1.603, 14.42], [2.956, 9.031, 14.506], [5.229, 5.412, 15.105], [1.321, 3.397, 15.232], [1.397, 7.394, 15.498], [5.106, 8.824, 15.512], [5.028, 1.783, 15.449], [1.327, 10.582, 15.519], [3.753, -0.006, 16.6], [3.662, 3.654, 16.308], [3.697, 7.03, 16.424], [0.603, 8.88, 17.39], [0.615, 1.793, 17.203], [0.603, 5.349, 17.041], [4.412, 8.785, 18.245], [4.421, 1.898, 18.167], [4.45, 5.301, 18.072], [1.974, 0.031, 18.276], [1.976, 3.642, 18.134], [1.984, 6.998, 18.266], [5.697, 0.025, 19.264], [5.845, 3.589, 19.25], [5.814, 7.04, 19.303], [2.676, 8.84, 19.991], [2.712, 1.831, 19.931], [2.803, 5.304, 19.936], [5.02, 8.821, 20.986], [5.039, 1.838, 20.95], [5.076, 5.311, 21.007], [1.332, 0.031, 20.975], [1.38, 3.599, 21.027], [1.378, 7.018, 21.101], [3.693, 0.015, 21.965], [3.689, 3.555, 22.047], [3.689, 7.073, 22.109], [0.614, 8.911, 22.649], [0.604, 1.757, 22.661], [0.685, 5.301, 22.786]]}}, {"contact_face": "(010)", "contact_strains_percent": [-4.3, -5.8], "area_angstrom2": 32.8, "formula": "C36Ge14Rh17Si41", "electron_barrier_eV": 1.75, "hole_barrier_eV": 1.38, "interface_energy_J_per_m2": 1.32, "rough_electron_barrier_at_the_opposite_face_eV": 1.1, "k_mesh": [6, 4, 1], "largest_force_eV_per_angstrom": 0.115, "relaxation_settled": true, "thickest_mixed_layer_angstrom": 1.0, "contact_atoms": 31, "contact_atoms_over_3.6_angstrom_from_the_semiconductors": 19, "structure_from_the_learned_potential": {"lattice_angstrom": [[0.0, 5.327, 0.0], [-6.152, 0.0, 0.0], [0.235, 0.2, 39.534]], "species": ["Rh", "Ge", "Rh", "Ge", "Si", "Rh", "Rh", "Rh", "Si", "Si", "Si", "Si", "C", "C", "C", "C", "Si", "Si", "Si", "Si", "C", "C", "C", "C", "Si", "Si", "Si", "Si", "C", "C", "C", "C", "Si", "Si", "Si", "Si", "C", "C", "C", "C", "Si", "Si", "Si", "Si", "C", "C", "C", "C", "Si", "Si", "Si", "Si", "C", "C", "C", "C", "Si", "Si", "Si", "Si", "C", "C", "C", "C", "Si", "Si", "Si", "Si", "C", "C", "C", "C", "Si", "Si", "Si", "Si", "C", "C", "C", "C", "Si", "Si", "Si", "Si", "Ge", "Ge", "Rh", "Rh", "Rh", "Rh", "Ge", "Ge", "Rh", "Rh", "Ge", "Ge", "Ge", "Rh", "Rh", "Ge", "Rh", "Rh", "Ge", "Ge", "Ge", "Rh", "Rh", "Ge"], "cartesian_positions_angstrom": [[-4.437, 3.694, -16.139], [-2.041, 4.629, -15.909], [-3.716, 1.091, -15.907], [-0.052, 2.043, -15.838], [-5.223, 5.275, -14.653], [-1.25, 0.778, -13.853], [-3.184, 3.856, -13.704], [-6.108, 3.376, -13.592], [-1.748, 2.601, -12.325], [-3.192, 0.293, -12.256], [-4.476, 2.426, -12.245], [-5.957, 5.313, -12.236], [-1.567, 2.653, -10.42], [-6.143, 5.323, -10.389], [-3.072, 0.016, -10.381], [-4.608, 2.656, -10.371], [-1.546, 4.433, -9.794], [-0.011, 1.783, -9.781], [-4.598, 4.433, -9.764], [-3.081, 1.775, -9.726], [-1.537, 4.435, -7.896], [-0.007, 1.775, -7.89], [-4.612, 4.437, -7.879], [-3.076, 1.776, -7.855], [-6.153, 3.55, -7.248], [-1.537, 0.882, -7.242], [-4.619, 0.887, -7.241], [-3.073, 3.553, -7.236], [-6.151, 3.551, -5.354], [-1.536, 0.884, -5.351], [-3.075, 3.553, -5.347], [-4.617, 0.889, -5.351], [-4.614, 4.44, -4.723], [-6.153, 1.776, -4.722], [-1.537, 4.438, -4.721], [-3.075, 1.774, -4.724], [-4.614, 4.44, -2.836], [-6.152, 1.776, -2.836], [-1.538, 4.44, -2.836], [-3.076, 1.776, -2.836], [-3.076, 5.327, -2.205], [-4.614, 2.664, -2.205], [0.0, 0.0, -2.205], [-1.538, 2.664, -2.205], [-3.076, 5.327, -0.312], [-4.614, 2.664, -0.312], [0.0, 0.0, -0.312], [-1.538, 2.664, -0.312], [-4.614, 4.44, 0.312], [-6.152, 1.776, 0.312], [-1.538, 4.44, 0.312], [-3.076, 1.776, 0.312], [-4.614, 4.44, 2.199], [-6.152, 1.776, 2.199], [-1.538, 4.44, 2.199], [-3.076, 1.776, 2.199], [-6.152, 3.552, 2.83], [-1.538, 0.888, 2.83], [-3.076, 3.552, 2.83], [-4.614, 0.888, 2.83], [-6.15, 3.551, 4.726], [-1.538, 0.888, 4.727], [-3.073, 3.555, 4.725], [-4.615, 0.89, 4.725], [-4.613, 4.442, 5.346], [-6.154, 1.775, 5.355], [-1.534, 4.439, 5.355], [-3.075, 1.778, 5.346], [-4.61, 4.445, 7.228], [-3.077, 1.782, 7.228], [-0.007, 1.774, 7.251], [-1.53, 4.44, 7.25], [-3.077, 5.336, 7.863], [-4.612, 2.672, 7.862], [-1.552, 2.661, 7.884], [-6.136, 5.324, 7.885], [-3.068, 5.332, 9.734], [-4.623, 2.67, 9.734], [-1.575, 2.658, 9.804], [-6.116, 5.322, 9.806], [-1.535, 4.455, 10.364], [-0.004, 1.793, 10.364], [-3.134, 1.756, 10.469], [-4.555, 4.42, 10.474], [-5.808, 2.173, 12.697], [-1.866, 4.836, 12.7], [-4.208, 4.033, 12.82], [-3.469, 1.368, 12.813], [-1.031, 1.144, 14.481], [-0.488, 3.809, 14.482], [-2.752, 2.897, 14.519], [-4.915, 0.242, 14.528], [-4.134, 3.918, 16.242], [-3.536, 1.257, 16.27], [-5.899, 2.222, 16.33], [-1.773, 4.886, 16.331], [-2.833, 2.896, 18.112], [-0.474, 3.851, 18.146], [-1.043, 1.19, 18.145], [-4.846, 0.191, 18.105], [-4.128, 3.91, 19.982], [-3.532, 1.242, 19.906], [-5.892, 2.213, 19.967], [-1.772, 4.882, 19.971], [-2.767, 2.838, 21.71], [-0.471, 3.842, 21.806], [-1.025, 1.166, 21.833], [-4.832, 0.275, 21.749]]}, "structure_relaxed_in_r2scan": {"lattice_angstrom": [[0.0, 5.327, 0.0], [-6.152, 0.0, 0.0], [0.251, 0.158, 39.487]], "species": ["Rh", "Ge", "Rh", "Ge", "Si", "Rh", "Rh", "Rh", "Si", "Si", "Si", "Si", "C", "C", "C", "C", "Si", "Si", "Si", "Si", "C", "C", "C", "C", "Si", "Si", "Si", "Si", "C", "C", "C", "C", "Si", "Si", "Si", "Si", "C", "C", "C", "C", "Si", "Si", "Si", "Si", "C", "C", "C", "C", "Si", "Si", "Si", "Si", "C", "C", "C", "C", "Si", "Si", "Si", "Si", "C", "C", "C", "C", "Si", "Si", "Si", "Si", "C", "C", "C", "C", "Si", "Si", "Si", "Si", "C", "C", "C", "C", "Si", "Si", "Si", "Si", "Ge", "Ge", "Rh", "Rh", "Rh", "Rh", "Ge", "Ge", "Rh", "Rh", "Ge", "Ge", "Ge", "Rh", "Rh", "Ge", "Rh", "Rh", "Ge", "Ge", "Ge", "Rh", "Rh", "Ge"], "cartesian_positions_angstrom": [[-4.478, 3.746, -16.124], [-2.091, 4.644, -15.937], [-3.766, 1.124, -15.939], [-0.048, 2.06, -15.868], [-5.224, 5.324, -14.624], [-1.261, 0.811, -13.84], [-3.172, 3.811, -13.707], [-6.066, 3.384, -13.592], [-1.716, 2.612, -12.307], [-3.15, 0.276, -12.279], [-4.46, 2.408, -12.247], [-6.021, 5.308, -12.238], [-1.559, 2.652, -10.411], [-6.139, 5.324, -10.385], [-3.071, 0.015, -10.391], [-4.599, 2.647, -10.372], [-1.546, 4.43, -9.791], [-0.003, 1.783, -9.776], [-4.593, 4.425, -9.769], [-3.074, 1.769, -9.722], [-1.536, 4.434, -7.893], [-0.003, 1.772, -7.885], [-4.609, 4.433, -7.881], [-3.072, 1.771, -7.852], [-6.151, 3.547, -7.25], [-1.534, 0.879, -7.24], [-4.616, 0.882, -7.242], [-3.072, 3.549, -7.239], [-6.152, 3.547, -5.355], [-1.535, 0.881, -5.349], [-3.074, 3.55, -5.349], [-4.616, 0.883, -5.351], [-4.614, 4.437, -4.722], [-6.151, 1.773, -4.722], [-1.536, 4.437, -4.721], [-3.075, 1.772, -4.724], [-4.614, 4.44, -2.836], [-6.152, 1.776, -2.836], [-1.538, 4.44, -2.836], [-3.076, 1.776, -2.836], [-3.076, 5.327, -2.205], [-4.614, 2.664, -2.205], [0.0, 0.0, -2.205], [-1.538, 2.664, -2.205], [-3.076, 5.327, -0.312], [-4.614, 2.664, -0.312], [0.0, 0.0, -0.312], [-1.538, 2.664, -0.312], [-4.614, 4.44, 0.312], [-6.152, 1.776, 0.312], [-1.538, 4.44, 0.312], [-3.076, 1.776, 0.312], [-4.614, 4.44, 2.199], [-6.152, 1.776, 2.199], [-1.538, 4.44, 2.199], [-3.076, 1.776, 2.199], [-6.152, 3.552, 2.83], [-1.538, 0.888, 2.83], [-3.076, 3.552, 2.83], [-4.614, 0.888, 2.83], [-6.149, 3.55, 4.723], [-1.536, 0.887, 4.723], [-3.072, 3.555, 4.723], [-4.614, 0.891, 4.723], [-4.612, 4.443, 5.348], [-6.153, 1.777, 5.358], [-1.532, 4.441, 5.358], [-3.073, 1.78, 5.348], [-4.606, 4.447, 7.229], [-3.075, 1.783, 7.229], [-0.003, 1.78, 7.252], [-1.526, 4.443, 7.252], [-3.073, 5.34, 7.866], [-4.608, 2.676, 7.866], [-1.549, 2.666, 7.888], [-6.131, 5.33, 7.887], [-3.062, 5.348, 9.741], [-4.614, 2.684, 9.743], [-1.566, 2.673, 9.808], [-6.11, 5.337, 9.81], [-1.526, 4.47, 10.359], [0.001, 1.807, 10.361], [-3.122, 1.773, 10.466], [-4.552, 4.438, 10.465], [-5.82, 2.146, 12.695], [-1.867, 4.81, 12.689], [-4.242, 4.066, 12.823], [-3.449, 1.397, 12.819], [-1.066, 1.106, 14.458], [-0.476, 3.769, 14.461], [-2.762, 2.892, 14.576], [-4.929, 0.239, 14.576], [-4.154, 3.912, 16.276], [-3.539, 1.247, 16.304], [-5.894, 2.213, 16.326], [-1.794, 4.877, 16.332], [-2.81, 2.892, 18.105], [-0.466, 3.826, 18.123], [-1.063, 1.17, 18.115], [-4.881, 0.194, 18.114], [-4.146, 3.905, 19.946], [-3.521, 1.236, 19.876], [-5.897, 2.196, 19.938], [-1.786, 4.864, 19.932], [-2.761, 2.854, 21.662], [-0.458, 3.832, 21.754], [-1.051, 1.155, 21.802], [-4.862, 0.272, 21.679]]}}], "notes_on_the_results": {"notes": ["in 1 of its 2 cells the two crystals have mixed, so the interface isn't abrupt: the barrier there is that of the mixed layer found, and not of the contact's own crystal and face, and the interface energy includes the heat of that reaction, as far as this thin cell and short search let it go", "the search could add or remove atoms at the chemical potentials given, as if from a reservoir, and the interface energy includes what that gained; had the two crystals been their only source, with pure elements left over, the same cells would give 2.29 J/m², or less if those elements reacted in turn", "the learned potential has this contact's own cell up to 4% from r²SCAN's, so its choice of cells, and the strain energy that the interface energy rests on, are less sure"]}, "run_times": ["structure search with the learned potential PET-MAD, 2 runs (108 to 205 atoms): 449 to 1,223 s each on 16 vCPUs (AMD EPYC, Intel Xeon).", "r²SCAN relaxation in our DFT code, 2 runs (108 to 205 atoms): 69 to 408 s each on 16 vCPUs (AMD EPYC).", "r²SCAN single point in our DFT code (205 atoms): 1,017 s on 16 vCPUs (AMD EPYC).", "r²SCAN single point in our DFT code (108 atoms): 110 s on 16 vCPUs (Intel Xeon)."]}